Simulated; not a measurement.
{"formula": "Nb3SBr7", "space_group": "P3m1", "property": "relaxed structure and formation energy", "method": {"name": "r²SCAN+rVV10", "program": "dft", "known_error": "On layered crystals in our tests, it missed measured formation enthalpies by 0.08 eV per atom and volumes by 1.9% on average. Its competing phases and elements may have used one too. Put on one zero, their energies agreed within 0.13 meV per atom in nine of ten, but about one magnetic run in fifty ended in another state."}, "notes": ["A learned potential took the relaxation's first steps, and DFT finished it. No distortion of lower symmetry was looked for, except any that an order of spins or orbitals brings, so the crystal may be unstable against one.", "The hull is built from a list of measured and predicted phases of these elements, in the same method. Most of those were relaxed by a learned potential and then loosely by DFT, which in a few left the potential's cell as it was.", "In our tests the cohesive energies of 22 transition metals missed by 0.4 eV per atom on average, and a compound carries its elements' errors in proportion.", "A label such as Br1 counts that element's sites, in the structure's order.", "The formation energy is relative to bcc Nb, orthorhombic S₈ and solid Br₂."], "caution": "Some of these results are doubtful; see the notes after them.", "values": {"formation_energy_eV_per_atom": -1.196, "energy_above_hull_meV_per_atom": 0, "cohesive_energy_eV_per_atom": 4.27, "band_gap_eV": 0.95, "gap_is_direct": true, "least_direct_gap_eV": 0.95, "density_g_per_cm3": 5.22, "volume_Å3_per_atom": 25.18, "magnetic_order": "none", "dimensions_of_bonding": 2, "is_polar": true, "nearest_neighbours_Å": {"Nb–S": 2.39, "Nb–Br": 2.55}, "neighbours": {"Nb": "1 S at 2.39 Å, 5 Br (2 at 2.55, 2 at 2.70 and 1 at 2.82 Å) and 2 Nb at 2.88 Å [NbSBr₅ octahedron, uneven bonds, angles 79 to 108°]", "S": "3 Nb at 2.39 Å", "Br1": "3 Nb at 2.82 Å", "Br2": "2 Nb at 2.70 Å (103° apart)", "Br3": "2 Nb at 2.55 Å (69° apart)"}, "lowest_mixture_of_other_formulas": [{"formula": "Nb3Br8", "space_group": "R-3m", "share_of_atoms": 0.5, "formation_energy_eV_per_atom": -1.123, "structure_is_from": "the Materials Project"}, {"formula": "NbSBr", "space_group": "F-43m", "share_of_atoms": 0.273, "formation_energy_eV_per_atom": -1.255, "structure_is_from": "the Materials Project"}, {"formula": "NbBr4", "space_group": "C2/m", "share_of_atoms": 0.227, "formation_energy_eV_per_atom": -1.057, "structure_is_from": "the Materials Project"}], "energy_above_that_mixture_meV_per_atom": -52}, "structure": {"cell": {"a": 7.114, "c": 6.32}, "sites": [["Nb", "3d", 0.1347, 0.8653, 0], ["S", "1a", 0, 0, 0.2729], ["Br", "1b", "1/3", "2/3", 0.7775], ["Br", "3d", 0.5017, 0.4983, 0.2283], ["Br", "3d", 0.8308, 0.1692, 0.7324]], "relaxed_in": "r²SCAN+rVV10", "before_relaxation": {"source": "a calculated one from the Materials Project", "space_group": "P3m1", "cell": {"a": 7.18, "c": 6.546}, "sites": [["Nb", "3d", 0.1345, 0.8655, 0], ["S", "1a", 0, 0, 0.2641], ["Br", "1b", "1/3", "2/3", 0.7849], ["Br", "3d", 0.5014, 0.4986, 0.2206], ["Br", "3d", 0.8317, 0.1683, 0.7397]]}}, "notes_on_the_results": {"notes": ["Through its 1 S and 5 Br, Nb shares edges with 4 Nb.", "The strongest bonds, judged by their lengths, form layers, and the shortest contact between those is S–Br at 3.58 Å.", "Another structure of this formula, one built by analogy in space group Cm, is level with the crystal, and has nearly the same volume.", "No lower state came from starting with parallel or opposed spins.", "The band gap is direct, at M.", "At its size, the gap in r²SCAN+rVV10 is typically 20 to 40% too narrow, by our tests, and can be under half the real one."]}, "run_times": {"relaxation_and_ground_state": ["r²SCAN+rVV10 single point, 4 runs (11 atoms): from 9 s (48 k-points, light settings) to 19 s (48 k-points, spin-polarised, light settings) on 4 vCPUs (AMD EPYC), summing to 62 s.", "r²SCAN+rVV10 relaxation, 2 runs (11 atoms): 9 s (162 k-points, 2 steps) and 13 s (80 k-points, 8 steps) on 16 vCPUs (AMD EPYC).", "r²SCAN+rVV10 single point with band energies (11 atoms, 5×5×5 k-mesh, bands at 75 k-points): 12 s on 16 vCPUs (AMD EPYC).", "r²SCAN+rVV10 single point with band energies (11 atoms, 5×5×5 k-mesh, bands at 29 k-points): 19 s on 4 vCPUs (AMD EPYC).", "Together these used 14 vCPU-minutes."]}}